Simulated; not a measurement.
{"formula": "PtCu2Zn", "space_group": "I-4m2", "property": "electric field gradients and quadrupole couplings", "method": {"name": "r²SCAN", "program": "dft", "known_error": "These runs use's own PAW data, which differ from the ground state's."}, "notes": ["The gradients are for atoms at rest. Vzz is the tensor's principal value of largest size. A coupling is the size of eQVzz/h, for the isotope's tabulated quadrupole moment Q (Stone, IAEA, INDC(NDS)-0833, 2021). A site's number counts its element's sites in the structure's order.", "Spin–orbit coupling is left out, which can move the gradients at and beside Pt. In our tests it moved some heavy elements' by next to nothing, and Bi's in Bi₂Se₃ by over half.", "We haven't compared a gradient at Pt with measurement, so the known error doesn't cover it."], "caution": "Some of these results are doubtful; see the notes after them.", "values": {"sites": {"Pt": {"Vzz_1e21_V_per_m2": 5.21, "asymmetry": 0.0, "Vzz_axis": "along c"}, "Cu1": {"Vzz_1e21_V_per_m2": 4.02, "asymmetry": 0.0, "isotope": "63Cu", "quadrupole_coupling_size_MHz": 21.4, "highest_NQR_line_MHz": 10.7}, "Cu2": {"Vzz_1e21_V_per_m2": -2.28, "asymmetry": 0.0, "isotope": "63Cu", "quadrupole_coupling_size_MHz": 12.2, "highest_NQR_line_MHz": 6.08}, "Zn": {"Vzz_1e21_V_per_m2": -1.91, "asymmetry": 0.0, "isotope": "67Zn", "quadrupole_coupling_size_MHz": 5.63, "highest_NQR_line_MHz": 1.69}}}, "structure": {"cell": {"a": 3.765, "c": 7.296}, "sites": [["Pt", "2a", 0, 0, 0], ["Cu", "2b", 0, 0, 0.5], ["Cu", "2c", 0, 0.5, 0.25], ["Zn", "2d", 0, 0.5, 0.75]], "relaxed_in": "r²SCAN", "starting_structure": "a calculated one from the Alexandria database"}, "ground_state": {"method": "r²SCAN", "program": "dft", "energy_above_hull_meV_per_atom": 25, "magnetic_order": "none"}, "notes_on_the_results": {"notes": ["By Löwdin's projections in the DFT code, Pt's d orbitals hold 9.34 electrons, and dxy + dx²−y² − (dxz + dyz)/2 − dz² is 0.00, with z along the axis of Vzz. These counts move charge from anions to cations, so they compare only between sites with like neighbours, and to about 0.03 electron. A positive imbalance makes Vzz more positive, but uneven p orbitals, which aren't counted, often outweigh it.", "The gradient at Pt is what is left of large parts that cancel.", "At Cu1, Cu2 and Zn, a coarser mesh of k-points may change the gradient by up to a quarter, or by 0.04 × 10²¹ V/m² where it is small.", "The remaining notes are on the crystal's structure and ground state.", "The crystal lies 25 meV per atom above another structure of this formula, one built by analogy in space group P4/mmm."]}, "run_times": {"this_property": ["r²SCAN single point with electric field gradients (4 atoms, 21,296 k-points): 2.9 min on 4 vCPUs (Intel Xeon).", "r²SCAN single point with electric field gradients on a coarser k-mesh as a check (4 atoms, 7,776 k-points): 77 s on 4 vCPUs (Intel Xeon).", "r²SCAN single point (4 atoms, 3,888 k-points): 25 s on 4 vCPUs (AMD EPYC).", "Together these used 18 vCPU-minutes."]}}